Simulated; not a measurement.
{"series": "Responses to fields and strains: ZrO2 with 2n Y on cation sites and n anion vacancies, in a cell of 32 formula units, as a (001) film at +2% strain", "what_changes": "the number n", "about": "These values are gathered from the members' own records, and the series may have further members that aren't given here. A pair of members is compared in the methods that have both. The methods disagree on it if two put it in opposite orders, each by more than any stated margin, and it's otherwise too close to tell if one is within that margin. Signs are counted likewise. A percentage is null where the mean size is within the margin. Agreement between methods doesn't show that they're right.", "quantities": [{"quantity": "the polar phase's static permittivity normal to the film", "methods_and_checks": ["DFT, for one domain at 0 K, from structures that the learned potential PET-MAD proposed. Each functional has its own relaxations. Against measurements, the static permittivity of stress-free cells in r²SCAN+rVV10 had errors of −31 to +145% (8 values) in HfO2 and its alloys and −11 to +27% (6 values) in ZrO2 and its alloys."], "members": [{"member": "n = 0 (Zr32O64)", "r²SCAN+rVV10": 28.6, "r²SCAN": 29.8, "PBEsol": 29.5, "LDA": 27.0}, {"member": "n = 1 (Zr30Y2O63)", "r²SCAN+rVV10": 29.9, "r²SCAN": 31.2, "PBEsol": 30.6, "LDA": 28.2}, {"member": "n = 2 (Zr28Y4O62)", "note": "Its own record lists a doubt. Of two searches for the stress-free polar phase, before any neutral vacancy was added, the less distorted cell was kept, which lay 15% of the way to another phase or variant. The other, at 28%, was 20 meV per formula unit lower in r²SCAN+rVV10.", "r²SCAN+rVV10": 30.4, "r²SCAN": 31.6, "PBEsol": 30.8, "LDA": 29.2}], "agreement": {"margin": 0.3, "all methods": {"on_each_member's_sign": {"agree": 3, "disagree": 0}, "on_each_pair's_order": {"agree": 2, "disagree": 0, "too_close_to_tell": 1}}, "r²SCAN against r²SCAN+rVV10": {"on_each_member's_sign": {"agree": 3, "disagree": 0}, "on_each_pair's_order": {"agree": 3, "disagree": 0}, "mean_difference": 1.23, "mean_absolute_difference_as_percent_of_the_mean_size": 4.2, "mean_absolute_difference_in_changes_between_members_as_percent_of_their_mean_size": 5.6}, "PBEsol against r²SCAN+rVV10": {"on_each_member's_sign": {"agree": 3, "disagree": 0}, "on_each_pair's_order": {"agree": 2, "disagree": 0, "too_close_to_tell": 1}, "mean_difference": 0.667, "mean_absolute_difference_as_percent_of_the_mean_size": 2.2, "mean_absolute_difference_in_changes_between_members_as_percent_of_their_mean_size": 27.8}, "LDA against r²SCAN+rVV10": {"on_each_member's_sign": {"agree": 3, "disagree": 0}, "on_each_pair's_order": {"agree": 3, "disagree": 0}, "mean_difference": -1.5, "mean_absolute_difference_in_changes_between_members_as_percent_of_their_mean_size": 27.8}}}, {"quantity": "the polar phase's e33, in C/m²", "methods_and_checks": ["DFT, for one domain at 0 K, from structures that the learned potential PET-MAD proposed. Each functional has its own relaxations. Signs are for an axis along the polarisation, as counted from the fluorite structure. This quantity wasn't checked against measurements in HfO2 or ZrO2."], "members": [{"member": "n = 0 (Zr32O64)", "r²SCAN+rVV10": -2.28, "r²SCAN": -2.16, "PBEsol": -2.19, "LDA": -2.35}, {"member": "n = 1 (Zr30Y2O63)", "r²SCAN+rVV10": -2.08, "r²SCAN": -1.97, "PBEsol": -1.98, "LDA": -2.13}, {"member": "n = 2 (Zr28Y4O62)", "note": "Its own record lists a doubt. Of two searches for the stress-free polar phase, before any neutral vacancy was added, the less distorted cell was kept, which lay 15% of the way to another phase or variant. The other, at 28%, was 20 meV per formula unit lower in r²SCAN+rVV10.", "r²SCAN": -1.63, "PBEsol": -1.66, "LDA": -1.77}]}, {"quantity": "the polar phase's d33 with its plane clamped, in pm/V", "methods_and_checks": ["DFT, for one domain at 0 K, from structures that the learned potential PET-MAD proposed. Each functional has its own relaxations. Signs are for an axis along the polarisation, as counted from the fluorite structure. This quantity wasn't checked against measurements in HfO2 or ZrO2."], "members": [{"member": "n = 0 (Zr32O64)", "r²SCAN+rVV10": -6.64, "r²SCAN": -6.19, "PBEsol": -6.59, "LDA": -6.95}, {"member": "n = 1 (Zr30Y2O63)", "r²SCAN+rVV10": -6.21, "r²SCAN": -5.86, "PBEsol": -6.1, "LDA": -6.39}, {"member": "n = 2 (Zr28Y4O62)", "note": "Its own record lists a doubt. Of two searches for the stress-free polar phase, before any neutral vacancy was added, the less distorted cell was kept, which lay 15% of the way to another phase or variant. The other, at 28%, was 20 meV per formula unit lower in r²SCAN+rVV10.", "r²SCAN": -4.92, "PBEsol": -5.11, "LDA": -5.23}]}, {"quantity": "the tetragonal phase's static permittivity normal to the film, with its fourfold axis in the film's plane", "methods_and_checks": ["DFT, for one domain at 0 K, from structures that the learned potential PET-MAD proposed. Each functional has its own relaxations. Against measurements, the static permittivity of stress-free cells in r²SCAN+rVV10 had errors of −31 to +145% (8 values) in HfO2 and its alloys and −11 to +27% (6 values) in ZrO2 and its alloys."], "members": [{"member": "n = 0 (Zr32O64)", "note": "In every method the tetragonal cell has distorted with the cell's own period, and only 0% of the Hf and Zr that could have eight bonds keep them. That can halve its permittivity.", "r²SCAN+rVV10": 20.3, "r²SCAN": 20.7, "LDA": 19.7}, {"member": "n = 1 (Zr30Y2O63)", "note": "In every method the tetragonal cell has distorted with the cell's own period, and only 8 to 23% of the Hf and Zr that could have eight bonds keep them. That can halve its permittivity.", "r²SCAN+rVV10": 34.8, "r²SCAN": 32.5, "PBEsol": 32.7, "LDA": 36.5}, {"member": "n = 2 (Zr28Y4O62)", "note": "In every method the tetragonal cell has distorted with the cell's own period, and only 10 to 19% of the Hf and Zr that could have eight bonds keep them. That can halve its permittivity.", "r²SCAN+rVV10": 34.8, "r²SCAN": 34.0, "PBEsol": 35.4, "LDA": 36.6}], "agreement": {"margin": 0.3, "all methods": {"on_each_member's_sign": {"agree": 3, "disagree": 0}, "on_each_pair's_order": {"agree": 2, "disagree": 0, "too_close_to_tell": 1}}, "r²SCAN against r²SCAN+rVV10": {"on_each_member's_sign": {"agree": 3, "disagree": 0}, "on_each_pair's_order": {"agree": 2, "disagree": 0, "too_close_to_tell": 1}, "mean_difference": -0.9, "mean_absolute_difference_as_percent_of_the_mean_size": 3.9, "mean_absolute_difference_in_changes_between_members_as_percent_of_their_mean_size": 18.6}, "LDA against r²SCAN+rVV10": {"on_each_member's_sign": {"agree": 3, "disagree": 0}, "on_each_pair's_order": {"agree": 2, "disagree": 0, "too_close_to_tell": 1}, "mean_difference": 0.967, "mean_absolute_difference_as_percent_of_the_mean_size": 4.6, "mean_absolute_difference_in_changes_between_members_as_percent_of_their_mean_size": 16.6}, "PBEsol against r²SCAN+rVV10": {"on_each_member's_sign": {"agree": 2, "disagree": 0}, "on_each_pair's_order": {"agree": 0, "disagree": 0, "too_close_to_tell": 1}, "mean_difference": -0.75, "mean_absolute_difference_as_percent_of_the_mean_size": 3.9, "mean_absolute_difference_in_changes_between_members_as_percent_of_their_mean_size": null}}}, {"quantity": "the monoclinic phase's static permittivity normal to the film, with its long axis (when stress-free) in the film's plane and its twofold axis in the film's plane", "methods_and_checks": ["DFT, for one domain at 0 K, from structures that the learned potential PET-MAD proposed. Each functional has its own relaxations. Against measurements, the static permittivity of stress-free cells in r²SCAN+rVV10 had errors of −31 to +145% (8 values) in HfO2 and its alloys and −11 to +27% (6 values) in ZrO2 and its alloys."], "members": [{"member": "n = 0 (Zr32O64)", "r²SCAN+rVV10": 22.2, "r²SCAN": 22.6, "PBEsol": 23.3, "LDA": 22.0}, {"member": "n = 1 (Zr30Y2O63)", "r²SCAN+rVV10": 21.5, "r²SCAN": 21.9, "PBEsol": 22.5, "LDA": 21.2}, {"member": "n = 2 (Zr28Y4O62)", "r²SCAN+rVV10": 21.5, "r²SCAN": 21.9, "PBEsol": 22.4, "LDA": 21.1}], "agreement": {"margin": 0.2, "all methods": {"on_each_member's_sign": {"agree": 3, "disagree": 0}, "on_each_pair's_order": {"agree": 2, "disagree": 0, "too_close_to_tell": 1}}, "r²SCAN against r²SCAN+rVV10": {"on_each_member's_sign": {"agree": 3, "disagree": 0}, "on_each_pair's_order": {"agree": 2, "disagree": 0, "too_close_to_tell": 1}, "mean_difference": 0.4, "mean_absolute_difference_as_percent_of_the_mean_size": 1.8, "mean_absolute_difference_in_changes_between_members_as_percent_of_their_mean_size": 0.0}, "PBEsol against r²SCAN+rVV10": {"on_each_member's_sign": {"agree": 3, "disagree": 0}, "on_each_pair's_order": {"agree": 2, "disagree": 0, "too_close_to_tell": 1}, "mean_difference": 1.0, "mean_absolute_difference_as_percent_of_the_mean_size": 4.6, "mean_absolute_difference_in_changes_between_members_as_percent_of_their_mean_size": 28.6}, "LDA against r²SCAN+rVV10": {"on_each_member's_sign": {"agree": 3, "disagree": 0}, "on_each_pair's_order": {"agree": 2, "disagree": 0, "too_close_to_tell": 1}, "mean_difference": -0.3, "mean_absolute_difference_as_percent_of_the_mean_size": 1.4, "mean_absolute_difference_in_changes_between_members_as_percent_of_their_mean_size": 28.6}}}]}